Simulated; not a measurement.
{"material": "amorphous Ge₃₉Sb₂₃Te₂₈Se₁₀", "family": "selector and phase-change alloys", "design": {"base": "Ge", "second": "Sb", "second_percent": 23, "third": "Se", "third_percent": 10, "fourth": "Te", "fourth_percent": 28}, "nominal_atomic_percent": {"Ge": 39.0, "Sb": 23.0, "Se": 10.0, "Te": 28.0}, "method": "A learned potential (a NEP) cooled 6 melts of about 100 atoms (starting temperature 1200 K) at 0.7 to 2.1 K/ps, under 0.3 GPa, and another, PET-MAD, annealed them. r²SCAN+rVV10 then relaxed each glass's atoms and volume at 0 K. The melts were cooled under a load, which was chosen to bring six trial glasses near their measured densities. So fast a quench leaves more disorder than a real glass has, and the composition may really crystallise or unmix. The cells were relaxed in r²SCAN+rVV10 at one k-point, without spin, first by VASP and then more tightly by our DFT code, which moved a cell's atoms by up to 0.53 Å. The density, the neighbours, the spectrum and HSE06's levels are our DFT code's, of the cells as it left them. The moduli, the formation energy and any dielectric constant are VASP's, of the cells as VASP had left them. A cell counts as relaxed if no force is over 0.15 eV/Å. A learned potential proposes how the ions follow a strain or a field, and directions in which it slides are pinned. That can leave one cell's modulus a fifth too high. The moduli are Voigt's averages, an upper bound. Neighbours are counted within 0.4 Å of the sum of their covalent radii but not across four-membered rings, and their means are over the atoms. The mean bond length averages each kind of bond's median. The formation energy is from the elements' crystals and molecules, whose runs had their own cutoff and k-meshes, with no correction. The electrons' responses are plain r²SCAN's. The spectrum is our DFT code's, of independent electrons on a 2×2×2 mesh, with the empty bands raised by HSE06's shift. Tauc's line is fitted where α is 100,000 to 400,000 per cm. The index is at 1550 nm, from that spectrum alone. The index leaves out the defects' absorption, below the Tauc gap or under 0.25 eV in r²SCAN. A nearly gapless cell's index can be a fifth from the others'. In plain r²SCAN the mean gap of the cells is 0.41 eV at Γ, but 0.12 eV on the spectrum's mesh, so a gap at Γ can overstate a cell's band gap.", "check_against_measurements": {"summary": "Against measurements on chalcogenide films and glasses, this method's mean error, and its root-mean-square error in a change, were: density 3% low and 4% (32 cases, and 1 with no value); Young's modulus 14% low and 20% (32 cases); index 7% high and 11% (18 cases); dielectric constant κ 4% high and 24% (8 cases, and 2 with no value); Tauc gap 22% low and 29% (27 cases). Over amorphous materials of all sorts, they were 1% high and 2% for 50 bond lengths, and 1% high and 13% for 53 coordination numbers. Between like materials the Tauc gap did no better than predicting no change. There were too few cases to judge dielectric constant κ. No formation energy or thermal conductivity was compared. The check didn't have our DFT code's relaxation, spectra and levels, so the errors with those are untested.", "properties": {"density": {"bar": "met", "least_change_taken_as_resolved": "10%"}, "Young's modulus": {"bar": "missed, with an error in a change of 20%, against a bar of 13% and 44% for predicting no change", "least_change_taken_as_resolved": "22%"}, "refractive index": {"bar": "missed, with an error in a change of 11%, against a bar of 3.5% and 22% for predicting no change", "least_change_taken_as_resolved": "13%"}, "mean bond length": {"bar": "missed, with an error in a change of 2.7% among films, against a bar of 2% and 22% for predicting no change", "least_change_taken_as_resolved": "4%"}, "mean coordination number": {"bar": "missed, with an error in a change of 13% (15% among films), against a bar of 10% and 69% for predicting no change", "least_change_taken_as_resolved": "17%"}}, "failed": {"Tauc gap, between like materials": "an error in a change of 29%, against a bar of 9% and 24% for predicting no change"}}, "density_g_per_cm3": {"mean": 5.561, "standard_error": 0.032, "cells": 6}, "youngs_modulus_gpa": null, "refractive_index": {"mean": 4.972, "standard_error": 0.067, "cells": 6}, "tauc_gap_ev": {"mean": 0.418, "standard_error": 0.052, "cells": 6}, "mean_coordination": {"mean": 3.063, "standard_error": 0.025, "cells": 6}, "mean_bond_length_angstrom": {"mean": 2.671, "standard_error": 0.005, "cells": 6}, "formation_energy_ev_per_atom": {"mean": 0.052, "standard_error": 0.003, "cells": 6}, "reuss_lower_bound_on_youngs_modulus_gpa": null, "neighbours": {"Ge": {"Ge": {"number": 1.368, "median_distance_angstrom": 2.498}, "Sb": {"number": 0.718, "median_distance_angstrom": 2.708}, "Se": {"number": 0.483, "median_distance_angstrom": 2.436}, "Te": {"number": 1.154, "median_distance_angstrom": 2.697}}, "Sb": {"Ge": {"number": 1.217, "median_distance_angstrom": 2.708}, "Sb": {"number": 0.913, "median_distance_angstrom": 2.909}, "Se": {"number": 0.145, "median_distance_angstrom": 2.653}, "Te": {"number": 0.891, "median_distance_angstrom": 2.878}}, "Se": {"Ge": {"number": 1.883, "median_distance_angstrom": 2.436}, "Sb": {"number": 0.333, "median_distance_angstrom": 2.653}}, "Te": {"Ge": {"number": 1.607, "median_distance_angstrom": 2.697}, "Sb": {"number": 0.732, "median_distance_angstrom": 2.878}, "Te": {"number": 0.024, "median_distance_angstrom": 3.029}}}, "spectrum": {"note": "Near and below the gap it includes the defect states that so fast a quench leaves. There one cell's transition can dominate, and so coarse a mesh can exaggerate it. Points that those lowest transitions dominate are left out.", "photon_energy_ev": [0.9, 1.4, 1.9, 2.4, 2.9, 3.4], "epsilon_2": [10.222, 14.61, 17.319, 18.554, 18.47, 17.31]}, "each_cells_hse06_gap_between_levels_at_gamma_ev": [0.683, 0.71, 0.681, 0.554, 0.441, 0.543], "hse06_shift_of_the_spectrum_ev": 0.238, "each_cells_refractive_index": [5.042, 4.875, 4.762, 4.898, 5.223, 5.062], "notes_on_the_results": {"why_null": "Values of youngs_modulus_gpa and reuss_lower_bound_on_youngs_modulus_gpa that aren't known to be sound are left out.", "remarks": ["1 of the 6 melts showed Bragg peaks at first, and ended amorphous only when cooled again, faster.", "Cell 1 gave no response to a field. As VASP had left it, its gap in r²SCAN is under 0.25 eV on the spectrum's finer mesh, which is too narrow for a finite field, and its response is left out.", "Cell 3 gave no response to a field. As VASP had left it, its gap in r²SCAN is under 0.25 eV, which is too narrow for a finite field.", "Cell 4 gave no response to a field. As VASP had left it, its gap in r²SCAN is under 0.25 eV on the spectrum's finer mesh, which is too narrow for a finite field, and its response is left out.", "HSE06's highest filled and lowest empty levels at Γ may be a defect's.", "HSE06's shift is how much further apart it puts the six levels on each side of the gap, on average, than r²SCAN does.", "Tauc's line is fitted to the cells' mean r²SCAN spectrum of independent electrons, raised by HSE06's shift, where α is 100,000 to 400,000 cm⁻¹.", "The cells that have a spectrum have a mean density of 5.561 g/cm³.", "These cells' mean spectrum absorbs at the index's wavelength (α is about 80,000 cm⁻¹), so that figure is the real part."]}, "run_times": ["melt and quench on a learned NEP in LAMMPS, and an anneal on PET-MAD-S 1.6, 6 runs (97 to 103 atoms): 966 to 1,457 s each on 4 vCPUs (AMD EPYC).", "r²SCAN+rVV10 relaxation in our DFT code, 6 runs (97 to 103 atoms): 74 to 194 s each on 8 vCPUs (AMD EPYC, Intel Xeon).", "r²SCAN optical spectrum and HSE06 levels in our DFT code, 6 runs (97 to 103 atoms): 113 to 195 s each on 16 vCPUs (AMD EPYC)."]}